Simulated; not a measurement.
{"formula": "Ge3O4", "space_group": "P4_2/mbc", "property": "point defect", "of": {"defect": "O vacancy", "site": ["O", "8g", 0.3318, 0.8318, 0.25]}, "method": {"name": "r²SCAN supercell at one k-point, searched from several starting structures in PBEsol, corrected for its size, and set against HSE06's band edges", "program": "VASP 6.6.1, with our DFT code for the band edges and the permittivity, and pydefect 0.10.1 for the correction", "known_error": "Seven anion vacancies' levels were 0.6 eV from measured ones on average; formation energies were 0.5 eV off for Schottky and Frenkel pairs, nearly all in halides, and a like calculation of neutral oxygen vacancies was 0.8 eV off."}, "notes": ["The remaining notes are on the crystal's structure and ground state.", "The gap in r²SCAN is typically 20 to 30% too narrow, by our tests."], "caution": "Some of these results are doubtful; see the notes after them.", "values": {"host_band_gap_eV": 3.18, "stable_charges": [2, 1, 0, -1, -2], "further_charges_may_be_stable": true, "transition_levels": [{"charges": "+2/+1", "above_valence_band_eV": 0.74, "below_conduction_band_eV": 2.44}, {"charges": "+1/0", "above_valence_band_eV": 1.14, "below_conduction_band_eV": 2.04}, {"charges": "0/-1", "above_valence_band_eV": 2.2, "below_conduction_band_eV": 0.98}, {"charges": "-1/-2", "above_valence_band_eV": 2.31, "below_conduction_band_eV": 0.87}], "formation_energy_with_fermi_level_at_valence_band_top_eV": {"+2": -0.14, "+1": 0.6, "0": 1.74, "-1": 3.94, "-2": 6.24}, "formation_energy_with_fermi_level_in_mid_gap_eV": 1.74, "growth_for_these_energies": {"favours_the_defect": "most", "chemical_potentials_from_elements_at_0_K_eV": {"O": -2.73}, "in_equilibrium_with": ["the phases into which the crystal would decompose, in its place", "elemental Ge", "solid GeO₂ from the Materials Project"]}, "unpaired_electrons": {"+2": 0, "+1": 1, "0": 0, "-1": 1, "-2": 0}, "capture_of_a_carrier": {"charge_before": 1, "captures": "electron", "zero_phonon_line_eV": 2.04, "relaxation_energy_eV": 1.0, "mean_phonon_energy_meV": 37, "huang_rhys_factor": 27.5, "classical_barrier_to_nonradiative_capture_eV": 0.27, "emission_peak_if_radiative_eV": 1.04, "emission_width_at_300_K_eV": 0.58}}, "structure": {"cell": {"a": 8.042, "c": 5.641}, "sites": [["Ge", "4d", 0, 0.5, 0.25], ["Ge", "8h", 0.1479, 0.1674, 0], ["O", "8g", 0.3318, 0.8318, 0.25], ["O", "8h", 0.1023, 0.6203, 0]], "relaxed_in": "r²SCAN", "starting_structure": "a guess, made by putting other elements into another crystal's structure, and relaxing or resizing it with learned potentials"}, "ground_state": {"method": "r²SCAN", "program": "our DFT code", "energy_above_hull_meV_per_atom": 100, "magnetic_order": "none"}, "notes_on_the_results": {"notes": ["Charges from +2 to −2 were calculated, in a supercell of 56 atoms whose images lie 9.8 Å apart. There, at one mean-value k-point, away from Γ, VASP relaxed 17 defect structures with PBEsol, and then, with r²SCAN, the best at each charge that the defect held. A relaxation stops, often at its first step in the second functional, once it is predicted to gain under 4 meV more in the first or 8 meV in the second, and that gain is counted. One that runs out of steps may have up to 50 meV left. The size correction (after Kumagai and Oba) uses a static permittivity of 12.1 to 15.7 by axis. Of two sites it is on the one that is lowest at a charge of 0, by 0.12 eV in PBEsol. Its other charges were started only there, and on another site its levels may differ.", "Aligned by the mean electrostatic potential, HSE06's valence-band top lies 0.34 eV below r²SCAN's, and its conduction-band bottom 0.37 eV above r²SCAN's, whose gap is 2.47 eV with the supercell's settings. Unless it is said below, a deep level stays put while those edges move, so its depth changes by that edge's shift.", "At a charge of 0, its 3 nearest Ge (at first 1.91 to 1.94 Å away) move about 0.15 Å inwards. At a charge of −1, with one unpaired electron and 46% of the atoms' spin on two Ge, its 3 nearest Ge (at first 1.91 to 1.94 Å away) move by up to 0.5 Å inwards. At a charge of +1, with one unpaired electron and 60% of the atoms' spin on two Ge, its 3 nearest Ge (at first 1.91 to 1.94 Å away) move by up to 0.3 Å outwards and 0.2 Å inwards. At a charge of +2, its 3 nearest Ge (at first 1.91 to 1.94 Å away) move by up to 0.4 Å outwards and 0.2 Å inwards. At a charge of −2, one Ge atom nearby moves 1.0 Å towards the site, and then has 2 O at 2.13 to 2.33 Å and 1 Ge at 2.53 Å.", "These energies put the crystal 100 meV per atom above its competing phases of other formulas, so it is taken as level with them, which narrows the chemical potentials' range or fixes them.", "At a charge of +1 the defect can capture an electron from the conduction-band bottom, which frees 2.04 eV. The atoms then move, by 5.2 amu^½ Å in mass-weighted distance, and give 1.00 eV to phonons, so the emission peaks at 1.04 eV. Of that relaxation, 0.28 eV is the correction for the cell's size, mostly for the ions' polarisation beyond it. The motion and its forces are only those within the cell. By the forces that set off that motion, the phonons' mean energy is 37 meV, and so the Huang–Rhys factor is 28. That makes the band 0.45 eV wide at half its height in the cold, and 0.58 eV at 300 K. The two states' parabolas cross 0.27 eV up, which is the classical barrier to capture without light. Any error in HSE06's gap passes into these energies. Stiff modes rule the phonons' mean energy, so the Huang–Rhys factor is a lower bound. In our tests in GaN, this method's emission peaks were 0.15 to 0.9 eV too low.", "A separate search, for the crystal's doping limits, found this defect lower, with a formation energy at the valence-band top of 5.97 eV at a charge of −2 and 11.30 eV at −4, though perhaps on another site. So a stable charge or a level may be missing or wrong here.", "O₂ is taken as no richer than at 1000 K and 1 bar, and all else is at 0 K. With the Fermi level less than 0.07 eV above the valence-band top, or less than 0.06 eV below the conduction-band bottom, its energy is below zero, so it would form until it had pushed the Fermi level back. No growth is in equilibrium with so unstable a crystal. Its own atoms' chemical potentials are on average 0.10 eV higher than those that are used, and one element's may be many times that, which would shift the formation energies, but not the levels.", "The charge −1 is stable by only 0.05 eV, which is within this method's error, so it may not be stable at all. Only the nearest neighbours are listed, so longer bonds may be left out. HSE06 often makes so wide a gap too narrow, by a few tenths of an eV or, in the widest, by over 2 eV, so levels may lie further from one edge or both than is given, and one just inside the true gap may be missed. The edges' error also passes into the formation energies of charged states, and of those with a shallow or localised carrier.", "The remaining notes are on the crystal's structure and ground state.", "Learned potentials relaxed some other structures of this formula and put them higher, and DFT didn't calculate them, so one may still be lower."]}, "run_times": {"this_property": ["Our DFT code, r²SCAN single point (28 atoms, 24 k-points): 11 s on 4 vCPUs (AMD EPYC).", "Our DFT code, HSE06 single point with band energies (28 atoms, 36 k-points, bands at 1 k-point): 1.9 min on 16 vCPUs (AMD EPYC).", "Our DFT code, r²SCAN single point with band energies (28 atoms, 54 k-points, bands at 4 k-points): 18 s on 4 vCPUs (AMD EPYC).", "Our DFT code, r²SCAN DFPT Γ-point phonons, permittivity and Born charges with their ground state (28 atoms, 48 k-points, further k-points of its own for the field's response): 1.8 min on 16 vCPUs (AMD EPYC).", "pydefect, finite-size charge corrections, 17 runs: 2 to 3 s each on 4 vCPUs (AMD EPYC), summing to 39 s.", "Its runs, timed or not, include those on the perfect crystal, and any on an element, but not those behind its hull of competing phases."]}}